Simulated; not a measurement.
{"formula": "(NH4)2SrFe(CN)6·2H2O", "space_group": "C2/c", "property": "refractive index and optical absorption", "method": {"name": "r²SCAN+rVV10 by independent particles, moved to HSE06's gap, without excitons, local fields, phonons or spin–orbit coupling", "program": "dft"}, "notes": ["The onsets share the error of HSE06's gap. In our tests on eight compounds of Cr, Fe, Co or Ni without moments, HSE06's gap was always wider than the measured one, by 0.5 to 2.3 eV, about as much as it lay above plain r²SCAN's.", "Coordinates of k are in the reciprocal axes of the conventional cell.", "The remaining notes are on the crystal's structure and ground state.", "The gap in r²SCAN+rVV10 is typically 20 to 30% too narrow, by our tests."], "caution": "Some of these results are doubtful; see the notes after them.", "values": {"refractive_index_at_long_wavelengths": 1.69, "electronic_permittivity": 2.84, "refractive_index_at_589_nm": 1.71, "refractive_index_at_589_nm_by_polarisation": {"at 44° from a": 1.69, "at 28° from c": 1.71, "along b": 1.73}, "birefringence_at_long_wavelengths": 0.03, "birefringence_at_589_nm": 0.033, "abbe_number": 39, "onset_of_direct_absorption_at_1_per_μm_eV": 6.03, "onset_above_band_gap_eV": 0.15, "onset_of_direct_absorption_at_10_per_μm_eV": 6.1, "direct_absorption_at_589_nm_per_μm": 0, "efficiency_of_an_ideal_solar_cell_0.5_μm_thick_by_direct_absorption_percent": 0.0}, "structure": {"cell": {"a": 12.103, "b": 7.413, "c": 15.05, "beta": 106.61}, "sites": [["Sr", "4e", 0, 0.2341, 0.25], ["Fe", "4c", 0.25, 0.25, 0], ["C", "8f", 0.138, 0.0868, 0.935], ["C", "8f", 0.1543, 0.3198, 0.0726], ["C", "8f", 0.1876, 0.4335, 0.9145], ["O", "8f", 0.1913, 0.0635, 0.2538], ["N", "8f", 0.0675, 0.0159, 0.3953], ["N", "8f", 0.0984, 0.3685, 0.1201], ["N", "8f", 0.1107, 0.2423, 0.5738], ["N", "8f", 0.1549, 0.449, 0.3614], ["H", "8f", 0.0594, 0.1545, 0.5976], ["H", "8f", 0.0891, 0.2274, 0.5032], ["H", "8f", 0.0969, 0.3739, 0.5907], ["H", "8f", 0.1959, 0.2077, 0.6021], ["H", "8f", 0.2292, 0.0254, 0.7994], ["H", "8f", 0.237, 0.0644, 0.2104]], "relaxed_in": "r²SCAN+rVV10", "starting_structure": "a measured one from the Crystallography Open Database"}, "ground_state": {"method": "r²SCAN+rVV10", "program": "dft", "energy_above_hull_meV_per_atom": 127, "magnetic_order": "none"}, "notes_on_the_results": {"notes": ["The shift to HSE06's gap, of 1.26 eV, is probably set by d or f levels. It would then be false for the other transitions, and this spectrum far from the real one.", "Every transition is moved up by 1.26 eV, which makes the least direct gap 5.95 eV, as in HSE06. The band gap in HSE06 is 5.88 eV, and without phonons nothing is absorbed between the two.", "The transition across r²SCAN+rVV10's least direct gap, at the zone-boundary point k = (1, 0, 0), is forbidden or nearly so: its Kane energy 2|p|²/m is under 0.01 eV. The first transition at that point whose mean Kane energy is 1 eV or more lies 0.51 eV higher.", "The polarisations' onsets lie close together: their spread, from where one reaches 1 per μm to where all do, is 0.05 eV.", "Up to 13 eV, the mean ε₂, smoothed, has peaks of 3.8 at 6.9 eV, 4.4 at 8.4 eV, 4.0 at 9.7 eV and 3.3 at 12.5 eV.", "If this gap lies between the filled and the empty d levels of Fe, HSE06 may overstate it, since in pyrite it sets such levels over 1 eV farther apart than GW does (Zhang and Jiang, 2021, Front. Chem. 9, 747972). The onsets would then be too high, and the index too low."], "on_the_method": {"known_error": "In our test on pyrite, in which so large a shift was set by d levels, this method put the edge of absorption over 1 eV too high."}}, "run_times": {"this_property": ["HSE06 single point with band energies (60 atoms, 9 k-points, bands at 5 k-points): 44 s on 16 vCPUs (AMD EPYC).", "r²SCAN+rVV10 single point with independent-particle optics, 2 runs (60 atoms, 30 k-points): 41 s (1 k-point for the optics, 121 empty bands) and 8.0 min (172 empty bands) on 16 vCPUs (AMD EPYC).", "Together these used 2.5 vCPU-hours."]}}